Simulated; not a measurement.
{"formula": "Ba3Mg3In8", "space_group": "Immm", "property": "optical response and colour of a metal", "method": {"name": "r²SCAN", "program": "dft", "known_error": "In our tests on 21 metals, its reflectance near 633 nm missed the measured one by 4 percentage points in the median, but by 19 to 28 in copper, TiN and AuAl₂, and in an earlier test by 38 in VN."}, "notes": ["The spectrum is that of independent particles, without local fields or spin–orbit coupling. The free electrons' damping isn't calculated, but taken as 0.1 eV. The transitions between bands are smeared by 0.1 eV, and their lifetimes, which would smooth peaks and dips, are left out.", "A reflectance is a flat surface's at normal incidence, and the colour is that of its mirror reflection in daylight. They and ε are means over polarisations. The film is free-standing and has that mean ε, and the sunlight is AM1.5G. The sphere is far smaller than the wavelength, and a value for a range is a mean over photon energy.", "The lowest plasmon is taken as the first energy at which ε₁ rises through zero with an ε₂ under 2, or under 5 if that zero is sharp. The strongest peak of energy loss can lie far higher. Over 8 eV ε₁ often grazes zero, so the plasmon can be many eV wide, and another zero could have counted. Its energy hasn't been tested against measurement."], "structure": {"cell": {"a": 5.034, "b": 10.929, "c": 14.89}, "sites": [["Ba", "2a", 0, 0, 0], ["Ba", "4i", 0, 0, 0.298], ["Mg", "2d", 0.5, 0, 0.5], ["Mg", "4h", 0, 0.1918, 0.5], ["In", "8l", 0, 0.2831, 0.1407], ["In", "8l", 0, 0.3627, 0.3403]], "relaxed_in": "r²SCAN", "starting_structure": "a calculated one from the Alexandria database"}, "values": {"unscreened_plasma_energy_of_free_electrons_eV": 3.1, "least_unscreened_plasma_energy_over_polarisations_eV": 2.48, "polarisation_of_plasmon_and_onset": "along c", "lowest_plasmon_eV": 10.63, "interband_onset_eV": null, "reflectance_percent": {"450 nm": 64, "550 nm": 63, "633 nm": 62, "650 nm": 61}, "permittivity_at_633_nm": {"ε1": -4.8, "ε2": 27}, "interband_ε2": {"0.5 eV": 57, "0.75 eV": 34, "1 eV": 32, "1.25 eV": 37, "1.5 eV": 33, "2 eV": 26, "3 eV": 12, "5 eV": 3.6}, "plasmonic_quality_−ε1/ε2_at_633_nm": 0.18, "colour_CIELAB": {"L*": 83, "a*": 0, "b*": -1, "C*": 1}, "sunlight_absorbed_by_an_opaque_piece_percent": 37, "daylight_through_a_10_nm_film_percent": 18, "width_of_hyperbolic_range_eV": 0.0, "absorption_of_a_small_sphere_in_water_um2_per_um3": {"400 to 700 nm": 14, "700 to 1350 nm": 4.2}, "mean_interband_ε2_from_800_to_2500_nm": 36}, "ground_state": {"method": "r²SCAN", "program": "dft", "energy_above_hull_meV_per_atom": 30, "magnetic_order": "none"}, "notes_on_the_results": {"notes": ["The free electrons' plasma energy is 3.10 eV (3.1 along a, 2.5 along b and 3.6 along c). The plasmon is given for light polarised along c, where the crystal conducts best. That polarisation's ε₁ first rises through zero at 0.94 eV, but with an ε₂ of 19 that is too damped to count as a plasmon. The lowest zero that is sharp, or has little loss, is the plasmon at 10.63 eV.", "For light polarised along c, the ε₂ of the transitions between bands is already over 1 at 0.3 eV, the lowest energy that is looked at, so no onset is given. A clear window, in which it stays under 1 just above the plasmon, is looked for only where the plasmon lies under 5 eV.", "The absorption of a small sphere of it in water has no strong, clear peak between 0.5 and 5 eV, but rises to 147 μm² per μm³ by 5 eV. The sphere's plasmon needs ε₁ near −3.5 and a small ε₂.", "From 0.40 eV to 0.93 eV, ε₁ is negative for one polarisation and positive for another, and that is the widest of several such stretches. But to count as hyperbolic it has to be larger in size than ε₂ in both, and no such range is 0.05 eV wide. Within that stretch it comes nearest at 0.84 eV, where ε is −2.5 + 35i along a, 16 + 37i along b and −9.5 + 21i along c."]}, "run_times": {"this_property": ["r²SCAN single point with independent-particle optics (14 atoms, 144 k-points, 209 bands, k·p interpolation between the k-points): 3.0 min on 4 vCPUs (AMD EPYC)."]}}